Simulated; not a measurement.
{"formula": "BaSi4O9", "space_group": "P-6c2", "property": "vacancy", "of": {"defect": "Ba vacancy", "charge": 0}, "method": {"name": "r²SCAN supercell, relaxed in a fixed cell", "program": "dft", "known_error": "In 25 pure metals the vacancy's energy was 0.3 eV from the measured one on average and up to 1.1 eV off, and five vacancies other than O's in compounds with a gap were 0.2 to 1.1 eV too low; no alloy or metallic compound was checked, and of magnetic compounds only two oxides, whose O vacancies were 0.3 and 0.9 eV too high."}, "notes": ["It is in a supercell of 84 atoms that repeats every 11.3 Å.", "In the compound the chemical potential of Ba is at most its element's, and wherever it is lower, the vacancy costs less by as much.", "Only the neutral defect was calculated, though in a crystal with a gap a charged one may cost less.", "The remaining notes are on the crystal's structure and ground state.", "The gap in r²SCAN is typically 20 to 30% too narrow, by our tests."], "caution": "Some of these results are doubtful; see the notes after them.", "values": {"formation_energy_with_its_atom_put_in_its_element_eV": 11.19, "the_same_with_no_atom_moved_eV": 11.84, "element_as": "bcc Ba (space group Im-3m)", "change_of_net_moment_muB": 0.0}, "structure": {"cell": {"a": 6.511, "c": 9.376}, "sites": [["Ba", "2a", 0, 0, 0], ["Si", "2c", "1/3", "2/3", 0], ["Si", "6k", 0.4544, 0.0328, 0.25], ["O", "6k", 0.4024, 0.2567, 0.25], ["O", "12l", 0.1102, 0.4395, 0.107]], "relaxed_in": "r²SCAN", "starting_structure": "a calculated one from the Materials Project"}, "ground_state": {"method": "r²SCAN", "program": "dft", "energy_above_hull_meV_per_atom": 9, "magnetic_order": "none"}, "notes_on_the_results": {"notes": ["Relaxing moves the nearest atoms: 12 O by 0.07 Å outwards.", "The crystal's gap in r²SCAN is 5.05 eV, and the vacancy leaves 2.0 holes in the valence band or near it. Electrons or holes crowd the band of so small a cell, and an estimate of that, 0.10 eV, has been taken off the energy. Even so, the vacancy's energy can lie 0.5 eV from a lone one's.", "Many real oxides, nitrides and halides trap a hole on one or two anions beside a cation's vacancy, and a functional without exact exchange tends to spread it. So such a vacancy's empty levels may lie much deeper in the gap, and nothing here shows that it is a shallow acceptor.", "A learned potential (PET-OMat) gave DFT its first guess, and found no other low minimum by pushing the atoms around this vacancy. Four further starting structures for DFT had a new bond between two of the vacancy's anions. Those gave no clearly lower form. Also relaxed: the same site from a starting structure with bonded anions, 1.24 eV higher (its largest move is O's 1.28 Å and its shortest new contact is O–O at 1.49 Å)."]}, "run_times": {"this_property": ["The learned potential PET-OMat, relaxations of a supercell with a vacancy (83 atoms, 1 defect position): 72 s on 16 vCPUs (Intel Xeon).", "r²SCAN relaxation in a fixed cell, 6 runs (9 k-points): from 21 s (84 atoms, 5 steps) to 76 s (83 atoms, 13 steps) on 16 vCPUs (AMD EPYC), summing to 4.6 min.", "r²SCAN single point, 11 runs (83 atoms): from 11 s (16 k-points) to 60 s (9 k-points, spin-polarised) on 16 vCPUs (AMD EPYC), summing to 6.9 min.", "r²SCAN single point, 3 runs: from 12 s (28 atoms, 3×3×3 k-mesh) to 41 s (83 atoms, 9 k-points) on 4 vCPUs, summing to 70 s.", "Together these used 3.5 vCPU-hours.", "Its runs, timed or not, include those on the perfect crystal, but not any shared ones behind its element's energy."]}}